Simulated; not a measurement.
{"formula": "YbAu", "space_group": "Pm-3m", "property": "Mössbauer parameters", "of": {"nucleus": "197Au"}, "method": {"name": "r²SCAN", "program": "dft", "known_error": "In our tests on ten salts, and no alloy, its splittings missed the measured ones by 0.4 mm/s on average, and by as much where they were small."}, "notes": ["The parameters are for atoms at rest. They are calculated with harder PAW data than usual. Velocities are for the γ ray of 77.3 keV.", "The line was fitted to shifts from −1.47 to +2.45 mm/s, so one outside that range may be further off.", "The values leave out spin–orbit coupling.", "The remaining notes are on the crystal's structure and ground state.", "A real form can lie above another if it is made at high pressure or temperature. DFT can also misrank two forms, as r²SCAN puts rutile above anatase, and hcp Co above bcc.", "r²SCAN binds trivalent Yb too weakly, by about 0.6 eV for each Yb atom beyond its usual error, and divalent YbCl₂ by 0.4, in our tests against measurement. It also puts Yb's filled 4f levels too high, which narrows the gap of a compound of divalent Yb or closes it."], "caution": "The crystal's structure or ground state is in some doubt; see the notes after the results.", "structure": {"cell": {"a": 3.562}, "sites": [["Yb", "1a", 0, 0, 0], ["Au", "1b", 0.5, 0.5, 0.5]], "relaxed_in": "r²SCAN", "starting_structure": "a measured one from the Crystallography Open Database"}, "values": {"sites": {"Au": {"isomer_shift_mm_per_s": null, "quadrupole_splitting_mm_per_s": 0}}}, "ground_state": {"method": "r²SCAN", "program": "dft", "energy_above_hull_meV_per_atom": 22, "magnetic_order": "none"}, "notes_on_the_results": {"notes": ["At Au the isomer shift comes out as +6.66 mm/s.", "By Löwdin's projections, Au's d orbitals hold 9.61 electrons. These counts move charge from anions to cations, so they compare only between sites with like neighbours, and to about 0.03 electron.", "The isomer shift is against a source in Pt, from the density at the nucleus by a straight line that is fitted to the measured shifts of 12 sites. It misses those by nearly a fifth of their range, so the shift isn't given as a value.", "The remaining notes are on the crystal's structure and ground state.", "The crystal lies 22 meV per atom above another structure of this formula, one from the Materials Project in space group Pnma.", "Spin–orbit coupling takes the ground state's density of states at the Fermi level from 0.98 to 1.90 per eV per atom. So large a change may come from a sharp peak, and is then unreliable."]}, "run_times": {"this_property": ["r²SCAN single point with electric field gradients, 2 runs (2 atoms, 800 eV cutoff): 21 s (8,788 k-points) and 45 s (21,296 k-points) on 4 vCPUs (AMD EPYC).", "r²SCAN single point (2 atoms, 4,394 k-points): 9 s on 4 vCPUs (AMD EPYC).", "Together these used 5.0 vCPU-minutes."]}}